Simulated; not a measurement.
{"formula": "Ag6SnSb", "space_group": "Pmm2", "property": "Bader charges", "method": {"name": "r²SCAN, with Bader's analysis of the density", "program": "our DFT code", "known_error": "In our tests on over 100 crystals, our DFT code's and VASP's mean charges of an element differed by 0.01 e in the median, and by about 0.3 e at most, in perchlorates, where our DFT code's match a calculation with all the electrons."}, "notes": ["A Bader charge is not an oxidation state: in a salt it's usually smaller, and in an alloy it also counts how the atoms share the space.", "Our own script averages the atoms' charges, and gives any maximum of the density on a bond between two like atoms of a non-metal or metalloid to those atoms.", "Electrons between the atoms, as in an electride, count as an atom's unless the density has a maximum there.", "The values leave out spin–orbit coupling."], "values": {"mean_charges_e": {"Ag": -0.03, "Sn": 0.21, "Sb": -0.05}, "mean_basin_volumes_Å3": {"Ag": 18.1, "Sn": 21.1, "Sb": 23.3}}, "structure": {"cell": {"a": 4.804, "b": 6.054, "c": 5.262}, "sites": [["Ag", "1a", 0, 0, 0], ["Ag", "1d", 0.5, 0.5, 0.3505], ["Ag", "2g", 0, 0.2535, 0.5214], ["Ag", "2h", 0.5, 0.2543, 0.8414], ["Sn", "1b", 0, 0.5, 0.0138], ["Sb", "1c", 0.5, 0, 0.3507]], "relaxed_in": "r²SCAN", "starting_structure": "a calculated one from the Materials Project"}, "ground_state": {"method": "r²SCAN", "program": "our DFT code", "energy_above_hull_meV_per_atom": 36, "magnetic_order": "none"}, "run_times": {"this_property": ["Our DFT code, r²SCAN single point with Bader charges (8 atoms, 588 k-points): 86 s on 4 vCPUs (Intel Xeon)."]}}